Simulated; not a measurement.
{"formula": "CaPt4Ga6", "space_group": "P-6m2", "property": "orbital make-up of the electronic states", "method": {"name": "r²SCAN, with Löwdin's projections of the states", "program": "our DFT code", "known_error": "In our tests on 61 crystals, our DFT code and VASP agreed within 0.05 eV on a centre and 1 point on a share nine times in ten, but another choice of orbitals often changes a share by 10 to 60% of itself, and typically moves a centre by 0.1 eV, or by 0.3 for an early metal's d and 0.7 for a metal's p."}, "notes": ["Our DFT code projects the states on free atoms' orbitals, made orthogonal by Löwdin's method, and our own script averages over energy, so counts and shares are approximate.", "A shell's centre is the mean energy of the middle 80% of its filled states, over all its element's atoms, and its marks are the means around their 10% and 90% points. Its count includes its share of the bonds, so a formally empty shell has one too.", "Energies are from the Fermi level, and states are counted down to −12 eV, or −17 for Ga 4s and Ga 4p. A shell may have gaps between its marks, so its centre is a mean and needn't be a level. Weight in a distant band can pull a mark far out, and the centre too.", "Densities of states are of both spins, and are converged to about 5%, except beside narrow peaks and in dips. Those at the Fermi level are averaged over about 0.1 eV, so beside a steep edge they take in its tail.", "The rest of the states lies in shells that aren't named, such as most elements' outer s, or in no orbital, as between the atoms. Most metals' empty p shells aren't projected on, so their neighbours' counts and shares take in part of that weight.", "The empty d shell of Ca is projected on for the shares, and not for the counts.", "The d shell of Ca is wide enough to take in part of the neighbours' states, so its weight at the Fermi level can be too high.", "These states are calculated without spin–orbit coupling, which would split Pt 5d."], "values": {"filled_shells": {"Pt 5d": {"electrons_per_atom": 9.0, "centre_eV": -3.85, "lower_mark_eV": -5.9, "upper_mark_eV": -2.2}, "Ga 4s": {"electrons_per_atom": 1.2, "centre_eV": -6.72, "lower_mark_eV": -10.0, "upper_mark_eV": -1.5}, "Ga 4p": {"electrons_per_atom": 2.1, "centre_eV": -4.08, "lower_mark_eV": -8.6, "upper_mark_eV": -0.6}}, "states_at_the_fermi_level_per_eV_per_atom": 0.35, "mean_states_per_eV_per_atom_in_ranges_from_the_fermi_level": {"−1.5 to 0 eV": 0.35, "−0.3 to 0 eV": 0.38, "0 to 0.3 eV": 0.34, "0 to 1.5 eV": 0.27}, "shares_at_the_fermi_level_percent": {"Ga 4p": 47, "Pt 5d": 23, "Ga 4s": 14, "Ca 3d": 6, "the rest": 9}, "states_at_the_fermi_level_per_eV_per_atom_of_its_element": {"Ca 3d": 0.24, "Pt 5d": 0.23, "Ga 4s": 0.09, "Ga 4p": 0.31}}, "structure": {"cell": {"a": 7.405, "c": 3.94}, "sites": [["Ca", "1a", 0, 0, 0], ["Pt", "1c", "1/3", "2/3", 0], ["Pt", "3k", 0.7971, 0.2029, 0.5], ["Ga", "3j", 0.5314, 0.4686, 0], ["Ga", "3k", 0.1932, 0.8068, 0.5]], "relaxed_in": "r²SCAN", "starting_structure": "a calculated one from the Alexandria database"}, "ground_state": {"method": "r²SCAN", "program": "our DFT code", "energy_above_hull_meV_per_atom": 14, "magnetic_order": "none"}, "notes_on_the_results": {"notes": ["Within 1.5 eV of the Fermi level the density of states, per eV and atom and averaged over about 0.1 eV, is highest (0.41) at −0.35 eV. Within 1.5 eV of the Fermi level it is lowest (0.20) at +1.25 eV."]}, "run_times": {"this_property": ["Our DFT code, r²SCAN single point with density of states, 2 runs (11 atoms, 324 k-points, 1,700-point k-mesh for the density of states): 25 to 28 s each on 16 vCPUs (AMD EPYC).", "Of these, the runs added for the analysis of the shells (methods run: r²SCAN) used 7.5 vCPU-minutes.", "Of these, the runs added for the analysis of the Fermi level (methods run: r²SCAN) used 6.7 vCPU-minutes.", "A calculation may also rest on runs that weren't added for it."]}}